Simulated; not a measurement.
{"formula": "RhRuO4", "space_group": "Cmmm", "property": "orbital make-up of the electronic states", "method": {"name": "r²SCAN, with Löwdin's projections of the states", "program": "our DFT code", "known_error": "In our tests on 61 crystals, our DFT code and VASP agreed within 0.05 eV on a centre and 1 point on a share nine times in ten, but another choice of orbitals often changes a share by 10 to 60% of itself, and typically moves a centre by 0.1 eV, or by 0.3 for an early metal's d and 0.7 for a metal's p."}, "notes": ["Our DFT code projects the states on free atoms' orbitals, made orthogonal by Löwdin's method, and our own script averages over energy, so counts and shares are approximate.", "A shell's centre is the mean energy of the middle 80% of its filled states, over all its element's atoms, and its marks are the means around their 10% and 90% points. Its count includes its share of the bonds, so a formally empty shell has one too.", "What a shell has below the lowest energy that is counted, as in the 2s bands of N, O and F, is left out, so its count can be short.", "Energies are from the Fermi level, and states are counted down to −12 eV. A shell may have gaps between its marks, so its centre is a mean and needn't be a level. Weight in a distant band can pull a mark far out, and the centre too.", "Densities of states are of both spins, and are converged to about 5%, except beside narrow peaks and in dips. Those at the Fermi level are averaged over about 0.1 eV, so beside a steep edge they take in its tail.", "The rest of the states lies in shells that aren't named, such as most elements' outer s, or in no orbital, as between the atoms. Most metals' empty p shells aren't projected on, so their neighbours' counts and shares take in part of that weight.", "The remaining notes are on the crystal's structure and ground state.", "Without a U, r²SCAN can turn an insulating oxide or halide with moments into a metal.", "r²SCAN can give a metal moments that are too large, or that the real one lacks, and can choose the wrong order."], "caution": "The crystal's structure or ground state is in some doubt; see the notes after the results.", "values": {"filled_shells": {"Rh 4d": {"electrons_per_atom": 7.1, "centre_eV": -3.24, "lower_mark_eV": -7.3, "upper_mark_eV": -0.8}, "Ru 4d": {"electrons_per_atom": 5.9, "centre_eV": -3.54, "lower_mark_eV": -7.5, "upper_mark_eV": -0.5}, "O 2p": {"electrons_per_atom": 4.8, "centre_eV": -4.77, "lower_mark_eV": -7.4, "upper_mark_eV": -1.6}}, "states_at_the_fermi_level_per_eV_per_atom": 0.24, "mean_states_per_eV_per_atom_in_ranges_from_the_fermi_level": {"−1.5 to 0 eV": 0.72, "−0.3 to 0 eV": 0.45, "0 to 0.3 eV": 0.23, "0 to 1.5 eV": 0.35}, "shares_at_the_fermi_level_percent": {"O 2p": 42, "Ru 4d": 30, "Rh 4d": 27, "the rest": 2}, "states_at_the_fermi_level_per_eV_per_atom_of_its_element": {"Rh 4d": 0.39, "Ru 4d": 0.43, "O 2p": 0.15}}, "structure": {"cell": {"a": 6.305, "b": 6.386, "c": 3.1}, "sites": [["Rh", "2a", 0, 0, 0], ["Ru", "2c", 0.5, 0, 0.5], ["O", "4h", 0.1979, 0, 0.5], ["O", "4i", 0, 0.3099, 0]], "relaxed_in": "r²SCAN", "starting_structure": "a calculated one from the Open Quantum Materials Database"}, "ground_state": {"method": "r²SCAN", "program": "our DFT code", "energy_above_hull_meV_per_atom": 0, "magnetic_order": "antiferromagnetic"}, "notes_on_the_results": {"notes": ["Within 1.5 eV of the Fermi level the density of states, per eV and atom and averaged over about 0.1 eV, is highest (0.96) at the lower end of that range. Within 1.5 eV of the Fermi level it is lowest (0.11) at +1.25 eV.", "The remaining notes are on the crystal's structure and ground state.", "The ground state leaves out spin–orbit coupling, which is strong on Ru, and can change or remove the moments, and with them the order and any gap."]}, "run_times": {"this_property": ["Our DFT code, r²SCAN single point with density of states (12 atoms, 8×8×8 k-mesh, 15×15×15 k-mesh for the density of states, spin-polarised): 41 s on 16 vCPUs (AMD EPYC)."]}}